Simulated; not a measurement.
{"property": "core-level binding energies and their shifts (XPS)", "surface": "bare Si(100), with buckled dimers (p(2×2))", "species": "SiH2(NMe2)2 (bis(dimethylamino)silane), adsorbed whole. 2 of its N are each bonded to 1 Si of the surface; its Si is bonded to 1 Si of the surface.", "structure_from": "r²SCAN+rVV10 in our DFT code relaxed it, after a search with a learned potential. It's the lowest structure found in which the adsorbate stays whole, and its reactions, which may lead lower, weren't searched for. In that functional it lies at -2.67 eV from the clean slab and the free adsorbate.", "series": ["Core levels after adsorption of the dimethylaminosilanes on bare Si(100), with buckled dimers (p(2×2)), changing the number of amino groups", "Core levels after adsorption of the disubstituted silanes, SiH2X2, on bare Si(100), with buckled dimers (p(2×2)), changing the group X", "Core levels after adsorption of SiH2(NMe2)2 on Si(100), changing how the surface is ended"], "slab": "The slab was cut from the bulk crystal, with 7 atomic layers and an H-capped back. The lowest 2 layers and their H are held. Here its cell has 57 Si, 30 H, 4 C and 2 N in all, on 1.18 nm², which makes 0.85 of the added species per nm². The p(2×2) buckling stands in for the real face's closely related c(4×2).", "definition": "A binding energy is the energy that takes one electron out of that atom's core shell, with the other electrons relaxed and the nuclei held, as in the main line of an X-ray photoelectron spectrum (XPS). It counts from the clean face's vacuum level, with the substrate's own lines held where they are on the clean face, as spectra are aligned in practice. A measured spectrum counts from the sample's Fermi level, and so lies several eV lower, so it's the distances between the lines here, the substrate's included, that compare with one. A shift is this line less the other, so that a positive one is a higher binding energy. Its initial-state part is the change in the depth of the shell's Kohn–Sham level without a hole, and its final-state part is the rest, which is negative where the hole is better screened. Satellites, multiplets and vibrations are left out.", "method": "Plane-wave PAW DFT in VASP 6.6.1, in r²SCAN, HSE06 and PBEsol, all on that one structure, with a cutoff of 450 eV, real-space projectors, Gaussian smearing of 0.05 eV, a shifted 2×2 mesh, and the Coulomb kernel cut off across the vacuum. The PAW files are Si_GW, H, C and N_GW. Each energy is the difference of two self-consistent total energies, with and without the hole (ΔSCF). The hole is spherical and has no spin, and the rest of the core is frozen. The runs have no spin. The electron leaves the slab. Our own classical correction turns the thin slab, with a hole in every cell, into a thick solid with one hole. It treats the hole as a charge in a layered dielectric (after Komsa and Pasquarello, Phys. Rev. Lett. 110, 095505, 2013), whose permittivity is the slab's own answer to a field in r²SCAN. With a hole the bands' fillings are held, with few or no empty bands, so VASP's warnings of too few bands and of their order are expected. The energy is minimised until a step gains under 3 meV, or for at most 16 steps (twice, if those still gain over 30), in PBEsol from the ground state's orbitals, and then in each other functional from the last one's. That aims at the state which grows out of the ground state, though where the hole pulls an empty level down, electrons can drift into it. HSE06 took one point of that mesh, plus r²SCAN's change from there to the whole mesh. Charges are Bader's, from critic2, and count the hole's own. They're only a rough guide to a shift, since a hole makes its atom's basin swell, and the border between two atoms of one element moves easily. So a species' gain of Bader electrons overstates what the hole draws from the slab, most of all where its atom is bonded to the surface. A bond here is a distance within about 0.4 Å of the sum of two covalent radii.", "scale": "The calculation gives only differences, so each functional is made to match one measured line of each element, which no shift depends on: Si 2p3/2 at 107.1 eV in SiH4 gas (our estimate from the 107.3 eV that Ozaki et al., 2016 give for Si 2p, which we take for the doublet's centre); N 1s at 405.52 eV in NH3 gas (as given by Jana and Herbert, 2023); C 1s at 290.84 eV in CH4 gas (as given by Wang and Chong, 2025).", "known_errors": "Our lab check was on bare and ended faces of Si, Ge, diamond and SiC, small organic molecules on Si and Ge, and bare III–V faces. r²SCAN missed 31 measured shifts between two lines of one element in one sample by 0.12 eV on average, or 25% of their mean size (HSE06 by 0.12 eV and PBEsol by 0.14 eV), and by 0.6 at most, and had the right sign in 24 of the 25 of 0.2 eV or more. It missed 6 distances between lines of unlike elements by 0.17 eV on average, or 0.06% (HSE06 by 0.16 eV and PBEsol by 0.24 eV), and by 0.3 at most. In a change of those from one species or surface to another it missed by 0.23 eV, or 25% of the changes' mean size. That met our own marks. It had no case like this one, with such a species on this sort of substrate, so these values' errors may be larger. On the molecules by which we chose the PAW files, r²SCAN's shifts differed on average from those of all-electron PySCF, whose whole core relaxes, by 0.18 eV for Si (7%; 6 molecules; 0.11 eV in the final-state part alone), 0.04 eV for N (1%; 8 molecules; 0.02 eV in the final-state part alone) and 0.05 eV for C (1%; 10 molecules; 0.03 eV in the final-state part alone). In tests on a few insulators and semiconductors, a line moved by 0.03 eV on average and 0.16 at most with the holes twice as far apart, at the same coverage (21 holes, in PBEsol); by 0.03 eV on average and 0.10 at most with a thicker slab (9 holes, in PBEsol); by 0.01 eV on average and 0.08 at most with a finer k-mesh (15 holes, in PBEsol); by 0.03 eV on average and 0.13 at most with a cutoff of 600 eV and exact projectors (9 holes, in r²SCAN). No shift of a surface species from a free molecule was checked against measurements, and such a one also has the error of the face's vacuum level. The lines are for this coverage, and include the field of the species in the other cells. In three PBEsol tests outside metals, a quarter of the coverage moved a line by 0.14 to 0.37 eV, or 14 to 27% of the species' change to the vacuum level. A line also depends on its structure: bonds 0.02 Å shorter moved one molecule's Hf 4f by 0.22 eV.", "doubts_on_the_structure": ["It counts as whole, but has 2 Si–N bonds stretched by over 18%, and so has gone part of the way to a reaction."], "substrate": {"about": "Its own lines are of a hole on one atom near the clean slab's middle, which is only 4 Å under its outermost atoms, moved by their initial-state shifts to the mean of that element's atoms there.", "binding_energy_eV": {"Si 2p3/2": {"r²SCAN": 104.24, "HSE06": 104.29, "PBEsol": 104.34}}, "standard_deviation_of_those_atoms'_levels_in_r²SCAN_eV": {"Si": 0.17}, "electronic_permittivity_in_the_slab's_middle_in_r²SCAN": 12.5, "change_of_the_vacuum_level_from_the_clean_face's_in_r²SCAN_eV": -1.23}, "lines": [{"line": "Si 2p3/2", "atom": "Si1", "which_is": "Si in SiH2(NMe2)2, bonded to 2 H and 2 N, and to Si of the surface", "atoms_like_it_with_itself": 1, "bond_lengths_ang": {"H": [1.49, 1.49], "N": [2.12, 2.14], "surface Si": [2.38]}, "height_over_the_clean_face's_outermost_heavy_atom_ang": 1.6, "binding_energy_eV": {"r²SCAN": 105.59, "HSE06": 105.68, "PBEsol": 105.5}, "shifts": [{"from": "the substrate's own line", "eV": {"r²SCAN": 1.34, "HSE06": 1.38, "PBEsol": 1.16}, "initial-state_part_in_r²SCAN_eV": 0.81, "final-state_part_in_r²SCAN_eV": 0.53}, {"from": "free SiH2(NMe2)2's Si bonded to 2 H and 2 N", "eV": {"r²SCAN": -0.75, "HSE06": -0.7, "PBEsol": -0.78}, "initial-state_part_in_r²SCAN_eV": 1.89, "final-state_part_in_r²SCAN_eV": -2.64}], "in_r²SCAN": {"bader_charge_without_and_with_the_hole_e": [1.87, 0.9], "species'_gain_of_bader_electrons_with_the_hole": 0.78, "correction_for_the_hole's_images_already_included_eV": 2.58}}, {"line": "N 1s", "atom": "N2", "which_is": "N in SiH2(NMe2)2, bonded to 2 C and Si, and to Si of the surface", "atoms_like_it_with_itself": 2, "bond_lengths_ang": {"C": [1.47, 1.47], "Si": [2.14], "surface Si": [1.87]}, "height_over_the_clean_face's_outermost_heavy_atom_ang": 1.5, "binding_energy_eV": {"r²SCAN": 404.38, "HSE06": 404.39, "PBEsol": 404.43}, "shifts": [{"from": "free SiH2(NMe2)2's N bonded to 2 C and Si", "eV": {"r²SCAN": 0.39, "HSE06": 0.37, "PBEsol": 0.28}, "initial-state_part_in_r²SCAN_eV": 2.7, "final-state_part_in_r²SCAN_eV": -2.31}], "in_r²SCAN": {"bader_charge_without_and_with_the_hole_e": [-1.55, -1.36], "species'_gain_of_bader_electrons_with_the_hole": 0.39, "range_of_the_like_atoms'_initial-state_shifts_from_this_one_eV": [0.0, 0.2], "correction_for_the_hole's_images_already_included_eV": 2.65}}, {"line": "C 1s", "atom": "C3", "which_is": "C in SiH2(NMe2)2, bonded to 3 H and N", "atoms_like_it_with_itself": 4, "bond_lengths_ang": {"H": [1.09, 1.09, 1.09], "N": [1.48]}, "height_over_the_clean_face's_outermost_heavy_atom_ang": 2.5, "binding_energy_eV": {"r²SCAN": 291.14, "HSE06": 291.13, "PBEsol": 291.02}, "shifts": [{"from": "free SiH2(NMe2)2's C bonded to 3 H and N", "eV": {"r²SCAN": -0.11, "HSE06": -0.14, "PBEsol": -0.22}, "initial-state_part_in_r²SCAN_eV": 1.65, "final-state_part_in_r²SCAN_eV": -1.76}], "in_r²SCAN": {"bader_charge_without_and_with_the_hole_e": [0.35, -0.81], "species'_gain_of_bader_electrons_with_the_hole": 0.35, "range_of_the_like_atoms'_initial-state_shifts_from_this_one_eV": [-0.05, 0.05], "correction_for_the_hole's_images_already_included_eV": 2.84}}, {"line": "Si 2p3/2", "atom": "Si4", "which_is": "surface Si bonded to 3 Si, and to N of the species", "atoms_like_it_with_itself": 2, "bond_lengths_ang": {"Si": [2.34, 2.36, 2.38], "species N": [1.87]}, "height_over_the_clean_face's_outermost_heavy_atom_ang": -0.4, "binding_energy_eV": {"r²SCAN": 104.91, "HSE06": 104.99, "PBEsol": 104.93}, "shifts": [{"from": "the substrate's own line", "eV": {"r²SCAN": 0.67, "HSE06": 0.69, "PBEsol": 0.59}, "initial-state_part_in_r²SCAN_eV": 0.53, "final-state_part_in_r²SCAN_eV": 0.14}], "in_r²SCAN": {"bader_charge_without_and_with_the_hole_e": [0.41, -0.53], "correction_for_the_hole's_images_already_included_eV": 2.42}}, {"line": "Si 2p3/2", "atom": "Si5", "which_is": "surface Si bonded to 3 Si, and to Si of the species", "atoms_like_it_with_itself": 1, "bond_lengths_ang": {"Si": [2.32, 2.36, 2.4], "species Si": [2.38]}, "height_over_the_clean_face's_outermost_heavy_atom_ang": -0.4, "binding_energy_eV": {"r²SCAN": 104.18, "HSE06": 104.26, "PBEsol": 104.28}, "shifts": [{"from": "the substrate's own line", "eV": {"r²SCAN": -0.07, "HSE06": -0.04, "PBEsol": -0.06}, "initial-state_part_in_r²SCAN_eV": -0.09, "final-state_part_in_r²SCAN_eV": 0.02}], "in_r²SCAN": {"bader_charge_without_and_with_the_hole_e": [-0.01, -1.45], "correction_for_the_hole's_images_already_included_eV": 2.42}}], "agreement_of_the_functionals": {"shifts_whose_sign_they_agree_on": 5, "shifts_whose_sign_they_disagree_on": 0, "other_shifts_within_0.1_eV_of_zero_in_one_or_more": 1, "their_mean_span": "0.11 eV, or 20% of the shifts' mean size"}, "clean_face's_top_atoms'_binding_energies_in_r²SCAN_eV": ["Si bonded to 3 Si, 0.0 Å deep: 103.74", "Si bonded to 4 Si, 1.5 Å deep: 104.27", "Si bonded to 3 Si, 0.7 Å deep: 104.46"], "structure": {"about": "In Å, with z along the outward normal. The atoms with lines are numbered, and the rest of the species and the slab's nearest atoms follow.", "cell_ang": [[10.872, 0.0, 0.0], [0.0, 10.872, 0.0], [0.0, 0.0, 23.0]], "atoms": ["Si1 0.00 0.00 0.00", "N2 -2.13 0.24 -0.10", "C3 2.45 1.30 0.88", "Si4 -2.07 0.27 -1.97", "Si5 -0.33 -1.32 -1.96", "H 0.10 -0.52 1.40", "H -0.08 1.49 -0.05", "C 2.91 -0.78 -0.24", "N 2.06 0.43 -0.24", "H 3.96 -0.52 -0.43", "H 2.83 -1.28 0.73", "H 2.58 -1.47 -1.02", "H 3.50 1.62 0.77", "H 1.82 2.19 0.90", "H 2.35 0.76 1.83", "C -2.83 -0.92 0.47", "C -2.61 1.48 0.53", "H -3.90 -0.89 0.25", "H -2.43 -1.85 0.05", "H -2.69 -0.93 1.55", "H -3.68 1.61 0.36", "H -2.07 2.34 0.13", "H -2.43 1.44 1.61", "Si 2.03 1.36 -1.88", "Si 1.35 -0.41 -3.28", "Si -3.96 -0.57 -3.07", "Si 0.48 3.19 -1.59", "Si -1.15 2.20 -3.01", "Si -1.40 -3.22 -2.95", "Si -3.09 -4.18 -1.56", "Si -6.75 -3.39 -3.03", "Si -4.68 -2.65 -2.30", "Si 2.80 -1.90 -4.36", "Si -2.60 -1.90 -4.51", "Si -0.01 0.90 -4.62"]}, "run_times": ["the ground state of a slab in VASP, in PBEsol and then r²SCAN, with its answer to a field (93 atoms): 606 s on 16 vCPUs (AMD EPYC).", "the ground state of a slab in VASP, in PBEsol and then r²SCAN and then HSE06 (93 atoms): 548 s on 16 vCPUs (AMD EPYC).", "a core hole of a slab in VASP, in PBEsol and then r²SCAN, 5 runs (93 atoms): 211 to 362 s each on 16 vCPUs (AMD EPYC, Intel Xeon).", "a core hole of a slab in VASP, in PBEsol and then r²SCAN and then HSE06, 5 runs (93 atoms): 306 to 526 s each on 16 vCPUs (AMD EPYC, Intel Xeon)."]}